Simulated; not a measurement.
{"formula": "Pt2AgGa2", "space_group": "P4/mbm", "property": "electric field gradients and quadrupole couplings", "method": {"name": "r²SCAN", "program": "dft", "known_error": "These runs use's own PAW data, which differ from the ground state's."}, "notes": ["The gradients are for atoms at rest. Vzz is the tensor's principal value of largest size. A coupling is the size of eQVzz/h, for the isotope's tabulated quadrupole moment Q (Stone, IAEA, INDC(NDS)-0833, 2021).", "Spin–orbit coupling is left out, which can move the gradients at and beside Pt. In our tests it moved some heavy elements' by next to nothing, and Bi's in Bi₂Se₃ by over half.", "We haven't compared a gradient at Pt with measurement, so the known error doesn't cover it."], "caution": "Some of these results are doubtful; see the notes after them.", "values": {"sites": {"Pt": {"Vzz_1e21_V_per_m2": -11.6, "asymmetry": 0.44, "Vzz_axis": "along c (towards a neighbouring Pt)"}, "Ag": {"Vzz_1e21_V_per_m2": 7.79, "asymmetry": 0.0}, "Ga": {"Vzz_1e21_V_per_m2": -6.6, "asymmetry": 0.63, "isotope": "69Ga", "quadrupole_coupling_size_MHz": 27.3, "highest_NQR_line_MHz": 14.5}}}, "structure": {"cell": {"a": 7.471, "c": 2.821}, "sites": [["Pt", "4g", 0.144, 0.644, 0], ["Ag", "2a", 0, 0, 0], ["Ga", "4h", 0.3459, 0.8459, 0.5]], "relaxed_in": "r²SCAN", "starting_structure": "a calculated one from the Alexandria database"}, "ground_state": {"method": "r²SCAN", "program": "dft", "energy_above_hull_meV_per_atom": 54, "magnetic_order": "none"}, "notes_on_the_results": {"notes": ["By Löwdin's projections in the DFT code, Pt's d orbitals hold 9.03 electrons, and dxy + dx²−y² − (dxz + dyz)/2 − dz² is +0.09, with z along the axis of Vzz. These counts move charge from anions to cations, so they compare only between sites with like neighbours, and to about 0.03 electron. A positive imbalance makes Vzz more positive, but uneven p orbitals, which aren't counted, often outweigh it.", "The gradient at Pt is what is left of large parts that cancel.", "At Ag and Ga, a coarser mesh of k-points may change the gradient by up to a quarter, or by 0.04 × 10²¹ V/m² where it is small."]}, "run_times": {"this_property": ["r²SCAN single point with electric field gradients (10 atoms, 2,432 k-points): 3.3 min on 4 vCPUs (Intel Xeon).", "r²SCAN single point with electric field gradients on a coarser k-mesh as a check (10 atoms, 1,176 k-points): 64 s on 4 vCPUs (Intel Xeon).", "r²SCAN single point (10 atoms, 550 k-points): 22 s on 4 vCPUs (AMD EPYC).", "Together these used 19 vCPU-minutes."]}}